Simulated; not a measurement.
{"formula": "Cs7Cd3Br13", "space_group": "I4/mcm", "property": "electric field gradients and quadrupole couplings", "method": {"name": "r²SCAN+rVV10", "program": "dft", "known_error": "In our tests on 74 crystals, 83 quadrupole couplings of various elements lay typically 10% from the measured ones, and within 25% four times in five, though small ones can be far off."}, "notes": ["The gradients are for atoms at rest. Vzz is the tensor's principal value of largest size. A coupling is the size of eQVzz/h, for the isotope's tabulated quadrupole moment Q (Stone, IAEA, INDC(NDS)-0833, 2021). A site's number counts its element's sites in the structure's order.", "The remaining notes are on the crystal's structure and ground state.", "The gap of a halide in r²SCAN+rVV10 is typically 25 to 35% too narrow, by our tests."], "structure": {"cell": {"a": 17.774, "c": 11.175}, "sites": [["Cs", "4b", 0, 0.5, 0.25], ["Cs", "8h", 0.2129, 0.7129, 0], ["Cs", "16j", 0.202, 0, 0.25], ["Cd", "4c", 0, 0, 0], ["Cd", "8h", 0.3727, 0.8727, 0], ["Br", "4a", 0, 0, 0.25], ["Br", "16k", 0.0151, 0.6586, 0], ["Br", "16k", 0.1121, 0.8898, 0], ["Br", "16l", 0.1744, 0.6744, 0.2955]], "relaxed_in": "r²SCAN+rVV10", "starting_structure": "a calculated one from the Materials Project"}, "values": {"sites": {"Cs1": {"Vzz_1e21_V_per_m2": -2.14, "asymmetry": 0.0, "isotope": "133Cs", "quadrupole_coupling_size_MHz": 0.178, "highest_NQR_line_MHz": 0.038}, "Cs2": {"Vzz_1e21_V_per_m2": -1.75, "asymmetry": 0.44, "isotope": "133Cs", "quadrupole_coupling_size_MHz": 0.145, "highest_NQR_line_MHz": 0.03}, "Cs3": {"Vzz_1e21_V_per_m2": 4.02, "asymmetry": 0.3, "isotope": "133Cs", "quadrupole_coupling_size_MHz": 0.333, "highest_NQR_line_MHz": 0.071}, "Cd1": {"Vzz_1e21_V_per_m2": 3.35, "asymmetry": 0.0}, "Cd2": {"Vzz_1e21_V_per_m2": 5.46, "asymmetry": 0.37}, "Br1": {"Vzz_1e21_V_per_m2": 22.7, "asymmetry": 0.0, "Vzz_axis": "along c (towards a neighbouring Cd)", "isotope": "79Br", "quadrupole_coupling_size_MHz": 170, "highest_NQR_line_MHz": 84.9}, "Br2": {"Vzz_1e21_V_per_m2": 21.2, "asymmetry": 0.18, "Vzz_axis": "at right angles to c (towards a neighbouring Cd)", "isotope": "79Br", "quadrupole_coupling_size_MHz": 158, "highest_NQR_line_MHz": 79.6}, "Br3": {"Vzz_1e21_V_per_m2": 15.0, "asymmetry": 0.19, "Vzz_axis": "at right angles to c (towards a neighbouring Cd)", "isotope": "79Br", "quadrupole_coupling_size_MHz": 112, "highest_NQR_line_MHz": 56.5}, "Br4": {"Vzz_1e21_V_per_m2": 21.5, "asymmetry": 0.01, "Vzz_axis": "towards a neighbouring Cd", "isotope": "79Br", "quadrupole_coupling_size_MHz": 161, "highest_NQR_line_MHz": 80.4}}}, "ground_state": {"method": "r²SCAN+rVV10", "program": "dft", "energy_above_hull_meV_per_atom": 9, "magnetic_order": "none"}, "notes_on_the_results": {"notes": ["By Löwdin's projections, Br1's p orbital along the axis of Vzz holds 1.79 electrons, and the two across it 1.86 each on average; Br2's p orbital along the axis of Vzz holds 1.76 electrons, and the two across it 1.88 each on average; Br4's p orbital along the axis of Vzz holds 1.74 electrons, and the two across it 1.88 each on average. These counts move charge from anions to cations, so they compare only between sites with like neighbours, and to about 0.03 electron. In our tests an imbalance of under 0.2 electron followed the gradient poorly."]}, "run_times": {"this_property": ["r²SCAN+rVV10 single point with electric field gradients (46 atoms, 45 k-points): 69 s on 16 vCPUs (Intel Xeon).", "r²SCAN+rVV10 single point (46 atoms, 45 k-points): 42 s on 16 vCPUs (AMD EPYC).", "Together these used 30 vCPU-minutes."]}}